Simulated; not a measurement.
{"material": "amorphous In₈₃Zn₁₇ oxide", "family": "amorphous oxide semiconductors", "design": {"base": "In", "second": "Zn", "second_percent": 17, "third": null, "third_percent": 0, "fourth": null, "fourth_percent": 0}, "nominal_atomic_percent": {"In": 34.37, "O": 58.59, "Zn": 7.04}, "method": "One cell of this glass, which learned potentials quenched from the melt and DFT then relaxed. One cell's values scatter about the glass's. Springs kept the hot anions from pairing. So fast a quench leaves more disorder than a real glass has, and the composition may really crystallise or unmix. VASP then calculated the cells in r²SCAN+rVV10 at one k-point, without spin. A cell counts as relaxed if no force is over 0.15 eV/Å. A learned potential proposes how the ions follow a strain or a field, and directions in which it slides are pinned. That can leave one cell's modulus a fifth too high. The moduli are Voigt's averages, an upper bound. Neighbours are counted within 1.32 times the cation's usual distance to its three nearest anions, and their means are over the cations. The mean bond length averages each kind of bond's median. The formation energy is from the elements' crystals and molecules, whose runs had their own cutoff and k-meshes, with no correction. The electrons' responses are plain r²SCAN's. The spectrum is of independent electrons on a finer mesh, with the empty bands raised by HSE06's shift. Tauc's line is fitted where α is 30,000 to 200,000 per cm, and no gap is given where it ends well below the cells' lowest transitions. The index is at 633 nm, from ε∞ in a finite field, with that spectrum's dispersion.", "check_against_measurements": {"summary": "Against measurements on dense films and bulk glasses of oxides and oxynitrides, this method's mean error, and its root-mean-square error in a change, were: density 1% low and 5% (45 cases); Young's modulus 18% low and 21% (29 cases); index 1% high and 3% (34 cases); dielectric constant κ 3% low and 37% (76 cases); Tauc gap 13% low and 23% (31 cases, and 1 with no value). Over amorphous materials of all sorts, they were 1% high and 2% for 50 bond lengths, and 1% high and 13% for 53 coordination numbers. No formation energy or thermal conductivity was compared.", "properties": {"density": {"bar": "met", "least_change_taken_as_resolved": "12%"}, "Young's modulus": {"bar": "missed, with an error in a change of 21% (23% among films), against a bar of 11% and 64% for predicting no change", "least_change_taken_as_resolved": "26%"}, "refractive index": {"bar": "missed, with an error in a change of 4.1% among films, against a bar of 3.5% and 19% for predicting no change", "least_change_taken_as_resolved": "7%"}, "dielectric constant κ": {"bar": "missed, with an error in a change of 37% (45% among films), against a bar of 15% and 90% for predicting no change", "least_change_taken_as_resolved": "57%"}, "mean bond length": {"bar": "missed, with an error in a change of 2.7% among films, against a bar of 2% and 22% for predicting no change", "least_change_taken_as_resolved": "4%"}, "mean coordination number": {"bar": "missed, with an error in a change of 13% (15% among films), against a bar of 10% and 69% for predicting no change", "least_change_taken_as_resolved": "17%"}}}, "atoms_in_the_cell": {"In": 34, "O": 58, "Zn": 7}, "density_g_per_cm3": 6.74, "youngs_modulus_gpa": 116.028, "mean_coordination": 5.39, "mean_bond_length_angstrom": 2.134, "formation_energy_ev_per_atom": -1.757, "bulk_modulus_gpa": 121.71, "shear_modulus_gpa": 43.258, "failures": [], "structure_from_the_learned_potential": {"cubic_cell_side_angstrom": 10.945, "positions_angstrom": {"In": [[8.687, 5.252, 7.62], [2.124, 6.921, 3.456], [7.088, 7.81, 10.744], [1.14, 3.921, 2.369], [3.127, 2.127, 10.053], [7.478, 9.8, 2.635], [10.937, 9.331, 3.582], [9.73, 8.104, 8.873], [3.166, 4.832, 6.917], [1.063, 1.707, 4.814], [0.739, 10.289, 6.95], [7.85, 2.345, 9.244], [5.977, 3.432, 6.405], [8.658, 8.189, 5.616], [5.898, 6.578, 4.536], [9.829, 10.532, 10.809], [8.913, 0.914, 5.884], [6.598, 10.454, 8.547], [0.417, 3.21, 7.661], [3.627, 1.38, 6.915], [5.815, 1.949, 0.769], [5.812, 9.754, 5.425], [4.201, 6.207, 1.263], [5.425, 4.537, 9.535], [3.655, 7.775, 9.218], [7.207, 4.967, 1.531], [6.259, 7.296, 7.583], [9.963, 6.322, 2.343], [10.42, 3.107, 10.82], [4.075, 3.742, 3.704], [4.24, 9.758, 1.468], [6.305, 1.525, 3.888], [1.142, 5.531, 9.928], [0.236, 6.029, 5.74]], "O": [[1.868, 8.682, 4.644], [4.774, 4.878, 5.385], [9.965, 4.346, 6.154], [0.105, 4.921, 0.787], [8.008, 0.912, 7.756], [4.771, 10.502, 3.589], [6.201, 9.205, 1.133], [6.981, 4.03, 8.108], [4.745, 2.171, 5.204], [2.918, 5.13, 2.516], [7.357, 0.976, 2.077], [9.918, 7.103, 7.048], [7.953, 6.775, 8.933], [4.849, 7.905, 5.871], [0.2, 7.37, 10.163], [9.5, 10.171, 2.133], [8.819, 4.525, 2.782], [1.286, 0.031, 3.318], [4.324, 3.469, 0.005], [6.111, 1.135, 9.823], [4.569, 6.07, 8.161], [3.614, 0.829, 0.905], [2.315, 6.254, 5.554], [5.612, 2.969, 2.572], [5.839, 6.086, 10.941], [3.675, 7.904, 2.377], [0.47, 5.353, 3.692], [10.83, 9.94, 8.79], [0.873, 10.455, 0.345], [9.952, 1.896, 4.166], [7.558, 2.701, 5.265], [2.524, 0.807, 8.657], [2.283, 0.196, 5.817], [4.322, 3.247, 7.956], [7.064, 8.327, 4.12], [1.235, 5.252, 7.836], [2.345, 2.586, 3.388], [9.998, 7.448, 4.246], [9.139, 1.506, 10.721], [8.287, 6.812, 1.223], [5.146, 10.886, 7.035], [7.321, 9.058, 6.966], [1.317, 3.25, 9.744], [5.642, 5.634, 2.765], [2.969, 6.25, 10.504], [7.089, 3.579, 10.898], [8.342, 9.373, 9.949], [7.46, 10.88, 4.627], [3.045, 9.068, 10.748], [0.194, 2.158, 1.604], [5.637, 8.575, 9.192], [0.635, 7.784, 2.148], [2.081, 3.028, 6.303], [2.319, 8.75, 7.873], [10.075, 9.93, 5.553], [7.353, 6.219, 6.086], [10.851, 1.384, 6.727], [9.637, 3.736, 8.916]], "Zn": [[9.393, 1.293, 2.373], [2.916, 8.05, 6.201], [1.279, 8.42, 0.478], [1.706, 0.819, 1.616], [1.866, 10.182, 9.546], [2.94, 10.278, 4.161], [9.072, 3.711, 4.478]]}}, "structure_relaxed_by_dft": {"cubic_cell_side_angstrom": 10.923, "positions_angstrom": {"In": [[8.675, 5.242, 7.603], [2.124, 6.905, 3.453], [7.071, 7.798, 10.721], [1.127, 3.909, 2.367], [3.131, 2.147, 10.021], [7.466, 9.765, 2.62], [10.918, 9.314, 3.566], [9.695, 8.103, 8.847], [3.165, 4.817, 6.904], [1.068, 1.694, 4.803], [0.745, 10.254, 6.935], [7.829, 2.343, 9.22], [5.979, 3.414, 6.388], [8.645, 8.166, 5.599], [5.879, 6.561, 4.525], [9.818, 10.502, 10.795], [8.899, 0.914, 5.867], [6.588, 10.428, 8.544], [0.418, 3.189, 7.645], [3.625, 1.37, 6.906], [5.801, 1.947, 0.77], [5.808, 9.733, 5.418], [4.18, 6.192, 1.253], [5.417, 4.532, 9.515], [3.638, 7.761, 9.197], [7.181, 4.958, 1.532], [6.249, 7.277, 7.572], [9.943, 6.312, 2.329], [10.373, 3.112, 10.808], [4.061, 3.726, 3.696], [4.223, 9.745, 1.466], [6.295, 1.513, 3.871], [1.12, 5.523, 9.904], [0.247, 6.009, 5.734]], "O": [[1.851, 8.662, 4.646], [4.775, 4.858, 5.375], [9.949, 4.327, 6.145], [0.09, 4.925, 0.792], [7.944, 0.935, 7.709], [4.768, 10.482, 3.575], [6.177, 9.184, 1.126], [6.966, 4.03, 8.089], [4.743, 2.148, 5.197], [2.901, 5.113, 2.507], [7.344, 0.965, 2.06], [9.911, 7.093, 7.032], [7.936, 6.754, 8.923], [4.845, 7.886, 5.863], [0.185, 7.365, 10.139], [9.483, 10.137, 2.12], [8.798, 4.518, 2.767], [1.293, 0.028, 3.312], [4.314, 3.487, 0.021], [6.081, 1.135, 9.799], [4.553, 6.056, 8.141], [3.623, 0.839, 0.897], [2.329, 6.234, 5.537], [5.614, 2.978, 2.57], [5.821, 6.078, 10.914], [3.669, 7.894, 2.378], [0.462, 5.331, 3.697], [10.799, 9.93, 8.778], [0.881, 10.436, 0.36], [9.946, 1.886, 4.158], [7.552, 2.695, 5.237], [2.504, 0.821, 8.636], [2.286, 0.19, 5.807], [4.31, 3.228, 7.958], [7.044, 8.303, 4.11], [1.232, 5.237, 7.815], [2.343, 2.564, 3.366], [9.977, 7.434, 4.224], [9.123, 1.493, 10.674], [8.253, 6.822, 1.242], [5.118, 10.831, 7.039], [7.32, 9.036, 6.963], [1.304, 3.245, 9.735], [5.616, 5.626, 2.757], [2.948, 6.239, 10.478], [7.086, 3.568, 10.877], [8.304, 9.375, 9.923], [7.451, 10.85, 4.616], [3.048, 9.054, 10.726], [0.185, 2.154, 1.597], [5.617, 8.554, 9.177], [0.643, 7.762, 2.143], [2.084, 3.021, 6.278], [2.307, 8.743, 7.857], [10.057, 9.907, 5.54], [7.348, 6.203, 6.068], [10.827, 1.367, 6.729], [9.616, 3.735, 8.895]], "Zn": [[9.373, 1.291, 2.365], [2.917, 8.033, 6.191], [1.286, 8.397, 0.478], [1.72, 0.838, 1.621], [1.863, 10.179, 9.539], [2.945, 10.25, 4.162], [9.071, 3.706, 4.458]]}}, "run_times": ["melt and quench on the learned potential PET-MAD-S 1.6 (with VASP's single points, to correct its pressure), 6 runs (99 atoms): 2,060 to 5,803 s each on 16 vCPUs (AMD EPYC, Intel Xeon).", "r²SCAN+rVV10 relaxation in VASP, 6 runs (99 atoms): 743 to 9,926 s each on 16 vCPUs (AMD EPYC, Intel Xeon).", "r²SCAN response to a field in VASP, 4 runs (99 atoms): 1,911 to 3,877 s each on 16 vCPUs (AMD EPYC, Intel Xeon).", "r²SCAN+rVV10 force constants in VASP, 4 runs (99 atoms): 1,754 to 2,755 s each on 16 vCPUs (AMD EPYC).", "r²SCAN+rVV10 elastic constants in VASP, 6 runs (99 atoms): 2,213 to 3,579 s each on 16 vCPUs (AMD EPYC, Intel Xeon).", "HSE06 levels in VASP, 4 runs (99 atoms): 224 to 488 s each on 16 vCPUs (AMD EPYC, Intel Xeon).", "r²SCAN optical spectrum in VASP, 4 runs (99 atoms): 1,613 to 2,396 s each on 16 vCPUs (AMD EPYC, Intel Xeon)."]}